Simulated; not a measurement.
{"formula": "C11H13BrN2O", "space_group": "P2_1", "property": "refractive index and optical absorption", "method": {"name": "r²SCAN+rVV10 by independent particles, moved to HSE06's gap, without excitons, local fields, phonons or spin–orbit coupling", "program": "dft", "known_error": "In our tests on three crystals of molecules or rare-gas atoms the refractive index was 6 to 9% too high, partly because their relaxed cells are denser than the measured ones."}, "notes": ["Local fields, which are strong in a molecule or a molecular ion, would lower the index most along its bonds, and can halve the birefringence, though they hardly changed a carbonate's.", "The onsets rest on HSE06's gap, which is too narrow in such crystals, and leave out excitons, which lower a real edge and so take back much of that error, or reverse it. In our two tests, that gap lay 0.3 and 0.4 eV above the measured edge of absorption.", "Coordinates of k are in the reciprocal axes of the conventional cell.", "The remaining notes are on the crystal's structure and ground state.", "In a crystal of molecules, the gap in r²SCAN+rVV10 was typically 35 to 45% narrower than by G₀W₀ in our tests."], "values": {"refractive_index_at_long_wavelengths": 1.72, "electronic_permittivity": 2.96, "refractive_index_at_589_nm": 1.75, "refractive_index_at_589_nm_by_polarisation": {"along b": 1.66, "at 30° from c": 1.7, "at 31° from a": 1.89}, "birefringence_at_long_wavelengths": 0.204, "birefringence_at_589_nm": 0.226, "abbe_number": 32, "onset_of_direct_absorption_at_1_per_μm_eV": 4.99, "onset_above_band_gap_eV": 0.06, "onset_of_direct_absorption_at_10_per_μm_eV": 5.1, "direct_absorption_at_589_nm_per_μm": 0, "efficiency_of_an_ideal_solar_cell_0.5_μm_thick_by_direct_absorption_percent": 0.0}, "structure": {"cell": {"a": 7.212, "b": 8.114, "c": 9.161, "beta": 91.28}, "sites": [["C", "2a", 0.0128, 0, 0.1292], ["C", "2a", 0.0775, 0.8346, 0.4357], ["C", "2a", 0.1039, 0.3828, 0.6365], ["C", "2a", 0.1114, 0.8766, 0.5817], ["C", "2a", 0.1416, 0.514, 0.989], ["C", "2a", 0.214, 0.7494, 0.3613], ["C", "2a", 0.2676, 0.4321, 0.8748], ["C", "2a", 0.2771, 0.8348, 0.6525], ["C", "2a", 0.382, 0.7079, 0.4295], ["C", "2a", 0.3987, 0.2998, 0.9291], ["C", "2a", 0.4113, 0.7522, 0.5742], ["H", "2a", 0.0246, 0.1148, 0.1927], ["H", "2a", 0.0061, 0.9438, 0.6405], ["H", "2a", 0.1505, 0.9584, 0.0991], ["H", "2a", 0.1197, 0.4343, 0.0831], ["H", "2a", 0.142, 0.507, 0.5986], ["H", "2a", 0.1831, 0.637, 0.0235], ["H", "2a", 0.1903, 0.7162, 0.248], ["H", "2a", 0.2136, 0.2995, 0.6002], ["H", "2a", 0.2055, 0.1376, 0.8693], ["H", "2a", 0.3032, 0.8637, 0.7665], ["H", "2a", 0.3471, 0.5252, 0.8158], ["H", "2a", 0.4007, 0.0452, 0.9561], ["H", "2a", 0.4868, 0.6411, 0.3706], ["O", "2a", 0.4498, 0.836, 0.0127], ["N", "2a", 0.0998, 0.3753, 0.7945], ["N", "2a", 0.3359, 0.1467, 0.9119], ["Br", "2a", 0.3615, 0.1949, 0.3294]], "relaxed_in": "r²SCAN+rVV10", "starting_structure": "a measured one from the Crystallography Open Database"}, "ground_state": {"method": "r²SCAN+rVV10", "program": "dft", "energy_above_hull_meV_per_atom": 234, "magnetic_order": "none"}, "notes_on_the_results": {"notes": ["Every transition is moved up by 0.97 eV, which makes the least direct gap 4.99 eV, as in HSE06. The band gap in HSE06 is 4.93 eV, and without phonons nothing is absorbed between the two.", "The transition across r²SCAN+rVV10's least direct gap, at a point near k = (0.38, 0, 0.24), is weak: its Kane energy 2|p|²/m is 0.02 eV, as a mean over polarisations. The first transition at that point whose mean Kane energy is 1 eV or more lies 0.54 eV higher.", "The polarisations' onsets lie close together: their spread, from where one reaches 1 per μm to where all do, is 0.03 eV.", "Up to 12 eV, the mean ε₂, smoothed by 0.1 eV, has 6 peaks, of which the lowest in energy and the most prominent are 3.0 at 5.5 eV, 3.3 at 6.3 eV, 1.8 at 7.4 eV and 2.3 at 8.8 eV."]}, "run_times": {"this_property": ["HSE06 single point with band energies (56 atoms, 12 k-points, bands at 9 k-points): 43 s on 16 vCPUs (AMD EPYC).", "r²SCAN+rVV10 single point with independent-particle optics (56 atoms, 36 k-points, 212 bands, k·p interpolation between the k-points): 73 s on 16 vCPUs (Intel Xeon).", "r²SCAN+rVV10 single point with independent-particle optics (56 atoms, 36 k-points, 1 k-point for the optics, 84 empty bands): 30 s on 16 vCPUs (Intel Xeon).", "Together these used 39 vCPU-minutes."]}}